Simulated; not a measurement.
{"formula": "Y3RhPt2In2Sn", "space_group": "Amm2", "property": "plasma frequency and Fermi velocity", "method": {"name": "r²SCAN", "program": "The DFT code and BoltzTraP2 26.3.1", "known_error": "In our tests on 28 metals, its plasma frequencies missed the measured ones by 13% in the median and were mostly too high, most of all in the magnets Fe and FeSn, at 1.7 and 2.6 times the measured."}, "notes": ["BoltzTraP2 interpolated the bands from 472 irreducible k-points. The sums over the Fermi surface are at 300 K, without spin–orbit coupling. The plasma frequency is Drude's, unscreened. All electrons are taken to have one mean free path λ, which isn't calculated. Correlations that make electrons heavier are left out."], "values": {"plasma_frequency_eV": 3.57, "rms_fermi_velocity_1e5_m_per_s": 3.96, "resistivity_times_mean_free_path_1e-16_ohm_m2": 17.5, "lowest_plasma_frequency_eV": 2.79, "highest_plasma_frequency_eV": 4.57, "resistivity_times_mean_free_path_along_best_axis_1e-16_ohm_m2": 10.4, "resistivity_times_mean_free_path_along_worst_axis_1e-16_ohm_m2": 28.0}, "structure": {"cell": {"a": 3.796, "b": 13.268, "c": 7.653}, "sites": [["Y", "2a", 0, 0, 0], ["Y", "4d", 0, 0.2037, 0.391], ["Rh", "2a", 0, 0, 0.5855], ["Pt", "4e", 0.5, 0.1664, 0.0952], ["In", "4e", 0.5, 0.1284, 0.7232], ["Sn", "2b", 0.5, 0, 0.337]], "relaxed_in": "r²SCAN", "starting_structure": "a calculated one from the Open Quantum Materials Database"}, "ground_state": {"method": "r²SCAN", "program": "dft", "energy_above_hull_meV_per_atom": 0, "magnetic_order": "none"}, "notes_on_the_results": {"notes": ["The plasma frequency is 4.57 eV along a, 3.11 along b and 2.79 along c, with a root mean square of 3.57. On their own k-mesh, these sums have 0.67 states per eV and atom at the Fermi level.", "The resistivity times λ is 10.4 × 10⁻¹⁶ Ω m² along a, 25.3 along b and 28.0 along c, with a harmonic mean of 17.5."]}, "run_times": {"this_property": ["r²SCAN single point with band energies (9 atoms, 210 k-points, bands at 79 k-points): 39 s on 4 vCPUs (AMD EPYC).", "r²SCAN single point with band energies, 4 runs (9 atoms, 210 k-points): from 19 s (bands at 190 k-points) to 33 s (bands at 320 k-points) on 16 vCPUs (AMD EPYC), summing to 1.9 min.", "BoltzTraP2, band interpolation and Boltzmann transport, 3 runs (9 atoms, 6 bands): from 5 s (472 irreducible k-points) to 7 s (190 irreducible k-points) on 4 vCPUs (AMD EPYC), summing to 18 s.", "Together these used 33 vCPU-minutes."]}}